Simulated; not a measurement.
{"fragment": "Ru(acac)3", "formula": "RuC15H21O6", "covered_by": "Al*, 24 in the cell, or 14.9 a nm²", "abbreviations": {"acac": "acetylacetonate, C5H7O2"}, "face": "RuAl(100)", "about": "Part of a network of reactions for the thermal atomic layer deposition of RuAl on itself. The slab was cut from the crystal at rev-vdW-DF2's lattice (a = 2.993 Å), and is 8.8 Å thick, with its lowest 57% of atoms held and Al outermost. In rev-vdW-DF2 it had the lowest surface energy of 8 endings of 5 low-index faces that aren't polar, each in its smallest cell, at chemical potentials midway between those of the film's equilibria with its two neighbouring solids. In rev-vdW-DF2's tests of this slab with Cl, CO and an adatom, a finer k-mesh than the energies' moved an energy of adsorption by up to 0.02 eV (0.9%), a wider cell (where the site was the same) by 0.02 eV (0.9%), and more held layers by 0.02 eV (1.2%), where the percentages are of those energies' mean size.", "method": "Plane-wave PAW DFT in our DFT code. rev-vdW-DF2 made the structures and vibrations, from starts that learned potentials proposed, and r²SCAN+rVV10, optB88-vdW and RPBE are single points on those structures. optB88-vdW is close kin to rev-vdW-DF2, so their agreement shows little. RPBE has no dispersion, so it binds large fragments too weakly, to the slab and to each other. A star marks what is adsorbed. Energies are electronic, with no zero-point energy unless they say so. PET-MAD ran with D3 dispersion. The slab is Al72Ru54, with its lowest 72 atoms held, in a cell of 1.61 nm² by 32.5 Å, with a dipole correction. Its k-mesh is 2×2 shifted for structures and 3×3 for energies, which are extrapolated from a Gaussian smearing of 0.2 eV. Each energy had a search for lower electronic states. rev-vdW-DF2's also tested for a magnet, and the other methods have spin only where it found one. In a bond or a structure the slab's atoms are marked (s) and the layer's (l), and z is from the slab's highest atom under the layer alone. Atoms count as bonded within 1.22 times the sum of their covalent radii plus 0.1 Å, and hollows of different stacking aren't told apart. Wavenumbers are with the slab held still, so by the reduced mass the stretch of a bond to one of its atoms is too low, by up to about half where that atom is much the lighter. The layer is held still too, so the stretch of a heavy atom's bond to one of its light atoms can be several times too low. The layer serves as the surface. Its atoms stay near their places in the lowest arrangement found in which all touch the slab, and none of the slab's moves by over about 1.8 Å. Each energy is taken against that layer alone. Whatever the equation names is added to the whole layer. Whether such a layer would form, or last at a process's temperature, isn't tested here.", "the_layer_alone_in_rev-vdW-DF2": {"copies_by_their_bonds": {"Al to 4 Al and 1 Ru": 12, "Al to 4 Al": 6, "no bond to the slab": 6}, "contacts_of_bonding_length_between_copies": {"Al–Al": 60}}, "known_errors": ["Against 9 binding energies of H, O and small molecules on Ru, Rh and Ir, derived from measurements, the mean absolute error was 0.33 eV (29% of the mean size) in rev-vdW-DF2, 0.49 (43%) in r²SCAN+rVV10, 0.33 (29%) in optB88-vdW and 0.29 (25%) in RPBE. In rev-vdW-DF2, all of them were too strong. RPBE's error is mostly that of NH₃ and two alkanes, which it binds too weakly or not at all. In rev-vdW-DF2, 7 differences between them of over 0.2 eV (0.61 on average) were 25% off, and 100% had the right sign. So rev-vdW-DF2 missed our pass mark (0.2 eV and 25%, with differences under 50% off and 85% right in sign). Trends between faces are barely tested. No measured case had a halogen, a precursor or a large ligand, or was on Mo or a compound.", "In all 26 whole reactions that were checked against tabulated enthalpies (of metal halides, carbonyls and RuO₄), all four methods put the way from the gaseous precursor to the film too far uphill, by a mean 1.6 to 1.9 eV a molecule (47% to 57% of the mean size). Their spread doesn't show this error, and how it's shared among the steps is unknown.", "That check is of clean faces. Among spectators only two values were checked, water's binding among O on Ru and CO's barrier to burning among O on Rh (with 0.44 of a layer, against the measured 0.5), and the mean absolute error was 0.18 eV (20% of the mean size) in rev-vdW-DF2, 0.33 (37%) in r²SCAN+rVV10, 0.18 (21%) in optB88-vdW and 0.27 (30%) in RPBE. These are too few for a pass.", "A lower arrangement may exist. A fragment that is no step's reactant has seldom had such a start.", "Of 161 random states and tops on covered faces, a search twice as long from another seed found one lower by over 0.1 eV for 29 (18%), by 1.12 eV at most, and only a higher one for 25. It found one for 1 of the 2 that had none.", "In 14 random cases with no spin in the narrower cells, VASP's r²SCAN+rVV10 gave the saddles' heights over their two ends within 0.008 eV of this program's on average (1.0% of their mean size), and 0.04 eV at worst."], "search": "The learned potential PET-MAD relaxed 112 starts, and then 96 changes to the lowest. The starts brought the free molecule down onto the layer, and as that could bond its centre to the surface, 72 more were docked. Another learned potential relaxed the lowest again, with more starts. DFT relaxed 6 of the proposed structures. The given state is from one that was taken from the path of a step.", "reaction": "Ru(acac)3(g) → Ru(acac)3*", "its_energy_eV": {"covered": {"rev-vdW-DF2": -3.9, "r²SCAN+rVV10": -4.08, "optB88-vdW": -4.26, "RPBE": -0.79, "range": "3.47 eV, 107% of their mean size (0.36 eV without RPBE)", "signs": "agree"}, "clean": {"r²SCAN+rVV10": -3.42, "optB88-vdW": -3.85, "RPBE": -0.87}}, "rise_from_the_clean_face_eV": {"r²SCAN+rVV10": -0.66, "RPBE": 0.07, "signs": "differ, but only by RPBE's"}, "in_rev-vdW-DF2": {"bonded": "Ru to 3 Al; O to 1 Al (×2); C to 1 Al; O to 2 Al", "bonded_on_the_clean_face": "C to 1 Al; O to 1 Al (×3)", "bonds_to_the_slab_Å": {"Ru1–Al(l)": [2.54, 2.65, 2.75], "O21–Al(l)": [1.88], "O35–Al(l)": [1.78], "C38–Al(l)": [2.09], "O43–Al(l)": [1.88, 2.02]}, "own_bonds_Å": {"C2–C6": 1.51, "Ru1–O7": 2.02, "C6–O7": 1.29, "C6–C8": 1.41, "C8–C10": 1.41, "C10–C11": 1.5, "Ru1–O15": 2.0, "C10–O15": 1.29, "C16–C20": 1.49, "Ru1–O21": 2.13, "C20–O21": 1.33, "C20–C22": 1.38, "C22–C24": 1.43, "C24–C25": 1.51, "Ru1–O29": 2.16, "C24–O29": 1.26, "C30–C34": 1.5, "C34–O35": 1.34, "C34–C36": 1.36, "C36–C38": 1.48, "C38–C39": 1.52, "Ru1–O43": 2.26, "C38–O43": 1.52}, "bader_charge_e": "not given, as its basins were doubtful", "work_function_eV": {"the_layer_alone": 4.27, "with_it": 3.33}, "structure_Å": "Ru1 0.00 0.00 4.49; C2 -0.96 -4.07 5.43; H3 -1.82 -4.15 4.74; H4 -1.37 -3.98 6.45; H5 -0.36 -4.98 5.37; C6 -0.16 -2.83 5.10; O7 -0.86 -1.75 5.01; C8 1.24 -2.92 5.01; H9 1.67 -3.91 5.18; C10 2.17 -1.87 4.83; C11 3.63 -2.12 5.10; H12 3.86 -3.19 5.15; H13 3.89 -1.66 6.07; H14 4.25 -1.64 4.33; O15 1.89 -0.65 4.51; C16 -4.03 1.18 5.90; H17 -4.17 2.05 5.23; H18 -4.58 0.34 5.45; H19 -4.46 1.41 6.89; C20 -2.58 0.86 5.99; O21 -2.03 0.54 4.82; C22 -1.87 0.94 7.16; H23 -2.45 1.27 8.03; C24 -0.47 0.71 7.41; C25 0.03 1.05 8.80; H26 -0.72 0.85 9.57; H27 0.95 0.49 9.00; H28 0.27 2.13 8.83; O29 0.38 0.29 6.59; C30 -1.18 4.55 6.74; H31 -1.95 3.92 7.20; H32 -0.51 4.93 7.52; H33 -1.70 5.40 6.27; C34 -0.43 3.79 5.69; O35 -1.22 3.32 4.71; C36 0.91 3.60 5.72; H37 1.46 4.02 6.57; C38 1.78 2.98 4.69; C39 3.04 2.37 5.27; H40 2.78 1.58 6.00; H41 3.68 1.92 4.49; H42 3.62 3.15 5.78; O43 1.07 1.90 3.89; Al(l) 0.03 -0.44 1.99; Al(l) -0.69 2.30 3.36; Al(l) -2.39 -0.27 3.17; Al(l) 2.18 4.36 3.17; Al(l) 1.92 1.74 2.06"}, "notes": ["Ru(acac)3* is bound differently on the clean face (C to 1 Al; O to 1 Al (×3)), so the two faces' values are of unlike states."], "doubts": ["Some of these results are doubtful; see the notes after them."], "notes_on_the_results": {"doubts": ["The layer itself may not last. In rev-vdW-DF2 a structure of it in which a copy rose out of contact with the slab lay 0.27 eV lower, and was set aside."]}, "run_times": ["a search for a fragment's layers with the learned potential PET-MAD (162 atoms): 1,801 s on 16 vCPUs (AMD EPYC).", "anneals by molecular dynamics, and relaxations with a learned potential, and not DFT (150 atoms): 136 s on one shared H100.", "relaxations with a learned potential, and not DFT, 2 runs (150 to 193 atoms): 1 to 82 s each on one shared H100.", "rev-vdW-DF2 relaxation of a slab in our DFT code, 11 runs (150 to 193 atoms): 68 to 1,935 s each on 16 vCPUs (AMD EPYC, Intel Xeon).", "rev-vdW-DF2 single point on a slab in our DFT code, with a search for lower electronic states, 3 runs (150 atoms): 96 to 552 s each on 16 vCPUs (AMD EPYC, Intel Xeon).", "a search for a fragment's poses with the learned potential PET-MAD (193 atoms): 6,372 s on 16 vCPUs (Intel Xeon).", "r²SCAN+rVV10 single point on a slab in our DFT code, with a search for lower electronic states, 2 runs (150 to 193 atoms): 295 to 608 s each on 16 vCPUs (AMD EPYC, Intel Xeon).", "optB88-vdW single point on a slab in our DFT code, with a search for lower electronic states, 2 runs (150 to 193 atoms): 342 to 406 s each on 16 vCPUs (Intel Xeon).", "RPBE single point on a slab in our DFT code, with a search for lower electronic states, 2 runs (150 to 193 atoms): 98 to 125 s each on 16 vCPUs (AMD EPYC, Intel Xeon).", "a run of our DFT code that needed more memory (193 atoms): 158 s on 16 vCPUs (AMD EPYC).", "rev-vdW-DF2 single point on a slab in our DFT code, with a search for lower electronic states (193 atoms): 470 s on 32 vCPUs (AMD EPYC).", "rev-vdW-DF2 force constants of an adsorbate by finite differences in our DFT code, 8 runs (193 atoms): 1,080 to 3,364 s each on 16 vCPUs (AMD EPYC, Intel Xeon)."]}